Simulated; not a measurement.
{"formula": "Ag2PuBr6", "space_group": "P2_1/c", "property": "electric field gradients and quadrupole couplings", "method": {"name": "r²SCAN+rVV10", "program": "dft", "known_error": "In our tests on 74 crystals, none a known magnet or with a U, 83 quadrupole couplings lay typically 10% from the measured ones, but small ones can be far off, and in four salts with nearly degenerate d orbitals Fe's Mössbauer splittings were mostly 1.6 to 3 times too large."}, "notes": ["The gradients are for atoms at rest. Vzz is the tensor's principal value of largest size. A coupling is the size of eQVzz/h, for the isotope's tabulated quadrupole moment Q (Stone, IAEA, INDC(NDS)-0833, 2021). A site's number counts its element's sites in the structure's order.", "Spin–orbit coupling is left out, which can move the gradients at and beside Pu. In our tests it moved some heavy elements' by next to nothing, and Bi's in Bi₂Se₃ by over half.", "The gradients are those of the magnetic state, whose order, uneven filling of the orbitals or slight distortion can give a site a gradient or an asymmetry that the structure's symmetry forbids. Where it makes a site's atoms differ, the largest is given. An NQR line leaves out the hyperfine field of that order, which would split it.", "The remaining notes are on the crystal's structure and ground state.", "A partly filled 5f shell has several states in r²SCAN, and a calculation can end in one that is up to 0.1 eV per atom above the lowest, with another gap and another ranking of the magnetic orders.", "r²SCAN puts the filled 5f levels of plutonium too high and the empty ones too low, so the real gap may be much wider than r²SCAN's, as it was by 1.5 to 2 eV in our tests of three dioxides.", "The ground state's two gaps alone don't show whether spin–orbit coupling has inverted the bands.", "r²SCAN+rVV10 can choose the wrong magnetic order, or give one to a crystal that really has none."], "caution": "The crystal's structure or ground state is in some doubt; see the notes after the results.", "structure": {"cell": {"a": 6.619, "b": 7.371, "c": 12.543, "beta": 122.51}, "sites": [["Ag", "4e", 0.3189, 0.1326, 0.8363], ["Pu", "2a", 0, 0, 0], ["Br", "4e", 0.1001, 0.1732, 0.4329], ["Br", "4e", 0.2388, 0.7002, 0.4134], ["Br", "4e", 0.4061, 0.044, 0.2432]], "relaxed_in": "r²SCAN+rVV10", "starting_structure": "a calculated one from the Alexandria database"}, "values": {"sites": {"Ag": {"Vzz_1e21_V_per_m2": 5.83, "asymmetry": 0.22}, "Pu": {"Vzz_1e21_V_per_m2": null}, "Br1": {"Vzz_1e21_V_per_m2": -14.5, "asymmetry": 0.26, "Vzz_axis": "at 84° to its shortest bond (to Ag)", "isotope": "79Br", "quadrupole_coupling_size_MHz": 109, "highest_NQR_line_MHz": 54.9}, "Br2": {"Vzz_1e21_V_per_m2": -4.53, "asymmetry": 0.48, "Vzz_axis": "at 74° to its shortest bond (to Pu)", "isotope": "79Br", "quadrupole_coupling_size_MHz": 33.8, "highest_NQR_line_MHz": 17.5}, "Br3": {"Vzz_1e21_V_per_m2": -16.7, "asymmetry": 0.49, "Vzz_axis": "at 90° to its shortest bond (to Pu)", "isotope": "79Br", "quadrupole_coupling_size_MHz": 125, "highest_NQR_line_MHz": 64.7}}}, "ground_state": {"method": "r²SCAN+rVV10", "program": "dft", "energy_above_hull_meV_per_atom": 19, "magnetic_order": "ferromagnetic"}, "notes_on_the_results": {"notes": ["In 10²¹ V/m², Vzz comes out as −22.0 (asymmetry 0.63) at Pu. That isn't given as a value, since the f shell may be partly filled, and this calculation can't be relied on for which of its orbitals are filled.", "By Löwdin's projections, Br1's p orbital along the axis of Vzz holds 1.84 electrons, and the two across it 1.73 each on average; Br2's p orbital along the axis of Vzz holds 1.81 electrons, and the two across it 1.75 each on average; Br3's p orbital along the axis of Vzz holds 1.86 electrons, and the two across it 1.74 each on average. These counts move charge from anions to cations, so they compare only between sites with like neighbours, and to about 0.03 electron. In our tests an imbalance of under 0.2 electron followed the gradient poorly.", "The remaining notes are on the crystal's structure and ground state.", "The crystal's relaxation moved far from the starting structure.", "The crystal's strongest bonds, judged by their lengths, formed chains before its relaxation, and now form a three-dimensional network.", "The ground state's moments on plutonium are the spins alone, without the orbital moments that spin–orbit coupling brings. The real moments on plutonium, and their order, may be quite different, or they may vanish."]}, "run_times": {"this_property": ["r²SCAN+rVV10 single point with electric field gradients (18 atoms, 96 k-points, spin-polarised): 5.9 min on 16 vCPUs (AMD EPYC).", "r²SCAN+rVV10 single point (18 atoms, 96 k-points, spin-polarised): 5.5 min on 16 vCPUs (AMD EPYC).", "Together these used 3.0 vCPU-hours."]}}